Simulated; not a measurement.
{"formula": "C16H24B2P2", "space_group": "P-1", "property": "electric field gradients and quadrupole couplings", "method": {"name": "r²SCAN+rVV10", "program": "dft", "known_error": "In our tests on 74 crystals, 83 quadrupole couplings of various elements lay typically 10% from the measured ones, and within 25% four times in five, though small ones can be far off."}, "notes": ["The gradients are for atoms at rest. Vzz is the tensor's principal value of largest size. A coupling is the size of eQVzz/h, for the isotope's tabulated quadrupole moment Q (Stone, IAEA, INDC(NDS)-0833, 2021). A site's number counts its element's sites in the structure's order.", "Our tests had no ²H. Where water or a CH₃, NH₃ or NH₄ group turns, a measured coupling is an average, and can be far smaller.", "The remaining notes are on the crystal's structure and ground state.", "In a crystal of molecules, the gap in r²SCAN+rVV10 was typically 35 to 45% narrower than by G₀W₀ in our tests."], "caution": "Some of these results are doubtful; see the notes after them.", "structure": {"cell": {"a": 6.721, "b": 7.544, "c": 8.929, "alpha": 99.14, "beta": 109.85, "gamma": 99.81}, "sites": [["C", "2i", 0.0477, 0.25, 0.3777], ["C", "2i", 0.0646, 0.1242, 0.2533], ["C", "2i", 0.0866, 0.0451, 0.8165], ["C", "2i", 0.1206, 0.7939, 0.5671], ["C", "2i", 0.2558, 0.09, 0.761], ["C", "2i", 0.272, 0.9634, 0.636], ["C", "2i", 0.2863, 0.4836, 0.8366], ["C", "2i", 0.4253, 0.677, 0.9351], ["H", "2i", 0.0695, 0.143, 0.9116], ["H", "2i", 0.1353, 0.6987, 0.469], ["H", "2i", 0.1679, 0.3812, 0.4306], ["H", "2i", 0.1981, 0.1578, 0.2126], ["H", "2i", 0.1534, 0.4408, 0.8773], ["H", "2i", 0.2126, 0.4859, 0.7077], ["H", "2i", 0.2194, 0.494, 0.1714], ["H", "2i", 0.2522, 0.7676, 0.2429], ["H", "2i", 0.3233, 0.7766, 0.9218], ["H", "2i", 0.4018, -0.0015, 0.5918], ["H", "2i", 0.4435, 0.637, 0.3924], ["H", "2i", 0.4471, 0.2781, 0.1102], ["B", "2i", 0.3431, 0.6418, 0.2521], ["P", "2i", 0.449, 0.312, 0.8464]], "relaxed_in": "r²SCAN+rVV10", "starting_structure": "a measured one from the Crystallography Open Database"}, "values": {"sites": {"C1": {"Vzz_1e21_V_per_m2": 3.37, "asymmetry": 0.07}, "C2": {"Vzz_1e21_V_per_m2": 2.96, "asymmetry": 0.15}, "C3": {"Vzz_1e21_V_per_m2": 2.98, "asymmetry": 0.11}, "C4": {"Vzz_1e21_V_per_m2": 3.1, "asymmetry": 0.05}, "C5": {"Vzz_1e21_V_per_m2": 2.01, "asymmetry": 0.7}, "C6": {"Vzz_1e21_V_per_m2": 3.31, "asymmetry": 0.12}, "C7": {"Vzz_1e21_V_per_m2": -0.97, "asymmetry": 0.94}, "C8": {"Vzz_1e21_V_per_m2": -0.85, "asymmetry": 0.89}, "H1": {"Vzz_1e21_V_per_m2": 2.85, "asymmetry": 0.07, "isotope": "2H", "quadrupole_coupling_size_MHz": 0.197, "highest_NQR_line_MHz": 0.151}, "H2": {"Vzz_1e21_V_per_m2": 2.83, "asymmetry": 0.06, "isotope": "2H", "quadrupole_coupling_size_MHz": 0.196, "highest_NQR_line_MHz": 0.15}, "H3": {"Vzz_1e21_V_per_m2": 2.84, "asymmetry": 0.06, "isotope": "2H", "quadrupole_coupling_size_MHz": 0.197, "highest_NQR_line_MHz": 0.15}, "H4": {"Vzz_1e21_V_per_m2": 2.93, "asymmetry": 0.05, "isotope": "2H", "quadrupole_coupling_size_MHz": 0.202, "highest_NQR_line_MHz": 0.155}, "H5": {"Vzz_1e21_V_per_m2": 2.7, "asymmetry": 0.03, "isotope": "2H", "quadrupole_coupling_size_MHz": 0.187, "highest_NQR_line_MHz": 0.141}, "H6": {"Vzz_1e21_V_per_m2": 2.79, "asymmetry": 0.02, "isotope": "2H", "quadrupole_coupling_size_MHz": 0.193, "highest_NQR_line_MHz": 0.146}, "H7": {"Vzz_1e21_V_per_m2": 1.88, "asymmetry": 0.02, "isotope": "2H", "quadrupole_coupling_size_MHz": 0.13, "highest_NQR_line_MHz": 0.098}, "H8": {"Vzz_1e21_V_per_m2": 1.9, "asymmetry": 0.02, "isotope": "2H", "quadrupole_coupling_size_MHz": 0.131, "highest_NQR_line_MHz": 0.099}, "H9": {"Vzz_1e21_V_per_m2": 2.72, "asymmetry": 0.02, "isotope": "2H", "quadrupole_coupling_size_MHz": 0.188, "highest_NQR_line_MHz": 0.142}, "H10": {"Vzz_1e21_V_per_m2": 2.86, "asymmetry": 0.06, "isotope": "2H", "quadrupole_coupling_size_MHz": 0.198, "highest_NQR_line_MHz": 0.151}, "H11": {"Vzz_1e21_V_per_m2": 1.87, "asymmetry": 0.03, "isotope": "2H", "quadrupole_coupling_size_MHz": 0.129, "highest_NQR_line_MHz": 0.098}, "H12": {"Vzz_1e21_V_per_m2": 2.77, "asymmetry": 0.03, "isotope": "2H", "quadrupole_coupling_size_MHz": 0.192, "highest_NQR_line_MHz": 0.145}, "B": {"Vzz_1e21_V_per_m2": 1.04, "asymmetry": 0.07, "Vzz_axis": "towards a neighbouring P", "isotope": "11B", "quadrupole_coupling_size_MHz": 1.02, "highest_NQR_line_MHz": 0.51}, "P": {"Vzz_1e21_V_per_m2": -8.18, "asymmetry": 0.05}}}, "ground_state": {"method": "r²SCAN+rVV10", "program": "dft", "energy_above_hull_meV_per_atom": 151, "magnetic_order": "none"}, "notes_on_the_results": {"notes": ["By Löwdin's projections, B's p orbital along the axis of Vzz holds 0.83 electrons, and the two across it 1.01 each on average. These counts move charge from anions to cations, so they compare only between sites with like neighbours, and to about 0.03 electron. In our tests an imbalance of under 0.2 electron followed the gradient poorly.", "Where the asymmetry is near 1, Vzz's sign and axis say little."]}, "run_times": {"this_property": ["r²SCAN+rVV10 single point with electric field gradients (44 atoms, 112 k-points): 15 s on 16 vCPUs (AMD EPYC).", "r²SCAN+rVV10 single point (44 atoms, 112 k-points): 25 s on 16 vCPUs (AMD EPYC).", "Together these used 11 vCPU-minutes."]}}